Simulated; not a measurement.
{"formula": "LaNiRuSi2", "space_group": "I-4m2", "property": "surface energy and work function", "of": {"face": "(1 0 3)", "terminations": ["Ni, with Si at 0.40 Å beneath it as cut", "Ru, with Si at 0.40 Å beneath it as cut"]}, "method": {"name": "r²SCAN on a slab", "program": "dft", "known_error": "In our r²SCAN tests, work functions were 0.2 eV too low on average and up to 0.7 (37 faces of 16 crystals), and five elements' mean surface energies within 21% of measurement; compounds' are untested."}, "notes": ["The slab has no spin, so any moment that Ni would take up at the face is left out.", "The surface stress is rough: in our test on one face of a metal, it went from 0.8 to 1.9 N/m with the mesh and the thickness.", "The cut breaks 12.4 La–Si (3.18 Å), 9.3 La–Ni (3.31 Å), 9.3 La–Ru (3.31 Å), 6.2 Ni–Ru (2.85 Å), 3.1 La–La (4.04 Å), 3.1 Ni–Si (2.36 Å) and 3.1 Ru–Si (2.36 Å) bonds per nm², for the two new faces together.", "The slab's two sides differ, so its energy and stress are their means, and any pair of numbers is in the order of the terminations.", "The slab is bare and stoichiometric. A learned potential (PET-OMat) chose its cut and starting positions, from which r²SCAN relaxed it, with its middle held. A reconstruction may have been missed, and no other thickness was tried."], "structure": {"cell": {"a": 4.035, "c": 10.475}, "sites": [["La", "2a", 0, 0, 0], ["Ni", "2c", 0, 0.5, 0.25], ["Ru", "2d", 0, 0.5, 0.75], ["Si", "4e", 0, 0, 0.3661]], "relaxed_in": "r²SCAN", "starting_structure": "a calculated one from the Alexandria database", "slab": {"atoms": 30, "thickness_A": 15.8, "surface_cell": {"a": 4.04, "b": 8.25, "gamma": 104.1}}}, "values": {"mean_surface_energy_J_per_m2": 1.41, "work_function_eV": [3.64, 3.73], "mean_tensile_surface_stress_averaged_over_directions_N_per_m": 0.5, "outer_atoms_move_out_from_slab_middle_A": [{"Ni": -0.48}, {"Ru": -0.26}]}, "ground_state": {"method": "r²SCAN", "program": "dft", "energy_above_hull_meV_per_atom": 36, "magnetic_order": "none"}, "run_times": {"this_property": ["The learned potential PET-OMat, first guess at the structure, which DFT may not use (5 atoms): 7 s on 4 vCPUs (Intel Xeon).", "The learned potential PET-OMat, screening and relaxations of candidate slabs, 3 runs (at most 112 atoms): from 25 s (1 face) to 2.6 min (12 faces) on 16 vCPUs, summing to 4.0 min.", "r²SCAN relaxation in a fixed cell, 6 runs (cell with vacuum): from 32 s (15 atoms, 81 k-points, 5 steps) to 2.2 min (30 atoms, 45 k-points, 5 steps) on 16 vCPUs (Intel Xeon), summing to 8.5 min.", "r²SCAN single point, 8 runs: from 40 s (15 atoms, 196 k-points, cell with vacuum) to 2.0 min (30 atoms, 98 k-points, cell with vacuum) on 16 vCPUs (Intel Xeon), summing to 9.7 min.", "r²SCAN single point, 3 runs (5 atoms): from 82 s (2,548 k-points) to 2.9 min (2,450 k-points) on 4 vCPUs (Intel Xeon), summing to 6.5 min.", "Together these used 6.4 vCPU-hours.", "These runs were for 6 cuts of its faces together."]}}